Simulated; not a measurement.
{"formula": "SiCl2", "space_group": "C2/c", "property": "relaxed structure and formation energy", "method": {"name": "r²SCAN+rVV10", "program": "dft", "known_error": "On crystals of molecules or chains in our tests, it missed measured formation enthalpies by 0.07 eV per atom and volumes by 3% on average. Its competing phases and elements may have used any of our builds. Put on one zero, their energies agreed within 0.13 meV per atom in nine of ten, but about one magnetic run in fifty ended in another state."}, "notes": ["The hull is built from a list of measured and predicted phases of these elements, in the same method. Most of those were relaxed by a learned potential and then loosely by DFT, which in a few left the potential's cell as it was.", "The cohesive energy is relative to free atoms, and not to free molecules.", "A label such as Si1 counts that element's sites, in the structure's order.", "The formation energy is relative to diamond Si and Cl₂ molecules.", "A real form can lie above another if it is made at high pressure or temperature. DFT can also misrank two forms, as r²SCAN puts rutile above anatase, and hcp Co above bcc.", "In a crystal of molecules, the gap in r²SCAN+rVV10 was typically 35 to 45% narrower than by G₀W₀ in our tests."], "values": {"formation_energy_eV_per_atom": -1.158, "energy_above_hull_meV_per_atom": 92, "cohesive_energy_eV_per_atom": 3.64, "band_gap_eV": 2.86, "gap_is_direct": false, "least_direct_gap_eV": 2.88, "density_g_per_cm3": 1.89, "volume_Å3_per_atom": 28.95, "magnetic_order": "none", "dimensions_of_bonding": 0, "is_polar": false, "nearest_neighbours_Å": {"Si–Cl": 2.04}, "neighbours": {"Si1, Si2 and Si3": "2 Cl at 2.04 to 2.05 Å (110 to 112° apart) and 2 Si at 2.35 Å", "Cl1, Cl2, Cl3, Cl4, Cl5 and Cl6": "1 Si at 2.04 to 2.05 Å"}, "lowest_mixture_of_other_formulas": [{"formula": "SiCl4", "space_group": "P2_1/c", "share_of_atoms": 0.833, "formation_energy_eV_per_atom": -1.5, "structure_is_from": "the Materials Project"}, {"formula": "Si", "share_of_atoms": 0.167}], "energy_above_that_mixture_meV_per_atom": 92}, "measured": ["Measured at an unlisted temperature: a = 17.624 Å, b = 9.765 Å, c = 13.506 Å and β = 109.91° (Dai et al., Inorganic Chemistry, 2011; COD 4324965). The relaxed volume is 4.6% smaller. In the measured cell, the relaxed fractional coordinates put every atom within 0.21 Å of its measured place.", "Measured: volume 30.35 Å³/atom (293 K, diffraction)."], "structure": {"cell": {"a": 17.456, "b": 9.643, "c": 13.219, "beta": 110.49}, "sites": [["Si", "8f", 0.1177, 0.199, 0.4875], ["Si", "8f", 0.1459, 0.4046, 0.411], ["Si", "8f", 0.2173, 0.0285, 0.5023], ["Cl", "8f", 0.008, 0.1158, 0.3943], ["Cl", "8f", 0.0718, 0.439, 0.9271], ["Cl", "8f", 0.1173, 0.2509, 0.6376], ["Cl", "8f", 0.1294, 0.3745, 0.2514], ["Cl", "8f", 0.1957, 0.1415, 0.081], ["Cl", "8f", 0.2029, 0.0162, 0.845]], "relaxed_in": "r²SCAN+rVV10", "before_relaxation": {"source": "a measured one from the Crystallography Open Database", "space_group": "C2/c", "cell": {"a": 17.624, "b": 9.765, "c": 13.506, "beta": 109.91}, "sites": [["Si", "8f", 0.1208, 0.2041, 0.4912], ["Si", "8f", 0.1508, 0.4046, 0.4162], ["Si", "8f", 0.2147, 0.0293, 0.5035], ["Cl", "8f", 0.0108, 0.1334, 0.4024], ["Cl", "8f", 0.0771, 0.4417, 0.9287], ["Cl", "8f", 0.122, 0.2531, 0.6378], ["Cl", "8f", 0.1345, 0.369, 0.262], ["Cl", "8f", 0.1928, 0.131, 0.0856], ["Cl", "8f", 0.199, 0.026, 0.853]]}}, "notes_on_the_results": {"notes": ["DFT reaches this structure both by itself and after a learned potential has taken the relaxation's first steps. No distortion of lower symmetry was looked for, except any that an order of spins or orbitals brings, so the crystal may be unstable against one.", "The strongest bonds, judged by their lengths, form separate Si₆Cl₁₂ groups, and the shortest contact between those is Cl–Cl at 3.46 Å.", "Another structure of this formula, one from the Materials Project in space group Pnma, whose strongest bonds, judged by their lengths, form chains, lies 17 meV per atom below the crystal. That structure has a formation energy of −1.175 eV per atom and 27.2 Å³ per atom, and is listed with 12 atoms in its primitive cell. On its own mesh of k-points, that structure's gap is 2.1 eV in r²SCAN+rVV10.", "No moments survive from a start with parallel spins.", "The band gap is indirect, from a point near k = (0.33, 0.22, −0.44) to Γ. At their nearest, the two edges' k-points lie 0.26 Å⁻¹ apart. The least direct gap lies at Γ. Here k is in the reciprocal axes of the conventional cell."]}, "run_times": {"relaxation_and_ground_state": ["The learned potential PET-MAD, first guess at the structure, which DFT may not use (36 atoms): 15 s on 4 vCPUs (AMD EPYC).", "r²SCAN+rVV10 single point, 2 runs (36 atoms, 15 k-points, spin-polarised): 25 to 34 s each on 16 vCPUs (Intel Xeon).", "r²SCAN+rVV10 relaxation, 5 runs (36 atoms): from 6 s (15 k-points, 2 steps) to 29 s (48 k-points, 2 steps) on 16 vCPUs, summing to 68 s.", "r²SCAN+rVV10 single point with band energies, 2 runs (36 atoms, 15 k-points): 16 s (bands at 51 k-points) and 22 s (bands at 28 k-points) on 16 vCPUs.", "Together these used 45 vCPU-minutes."]}}